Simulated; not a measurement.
{"title": "Diffusion of Mg through Ni₂Al₃, by Al vacancies", "series": ["Guests in Ni₂Al₃, on the Al site", "Mg in intermetallic compounds, on a host atom's site"], "method": "Plane-wave PAW DFT in our DFT code, in a neutral periodic cell of the ideal crystal, of fixed size, at 0 K, with no zero-point energy or spin–orbit coupling. The learned potential PET-MAD-S 1.6 proposed starting structures, and gives none of the values. r²SCAN relaxed them with quicker settings: a 2×2×2 k-mesh, a smearing of 0.2 eV, coarser grids, larger cores for a host's late metals, and plane waves that fade out around 390 eV. r²SCAN's energies are single points at those structures, on a 6×6×6 mesh (interpolated from a coarser one) with that cutoff at 510 eV and a search for lower electronic and magnetic states, and are extrapolated from a smearing of 0.1 eV to none. PBEsol, RPBE and optB86b-vdW gave single points on the coarse mesh, with spin only where r²SCAN has moments and with those structures stretched to each one's own lattice, and take r²SCAN's correction for the mesh.", "search": "The potential found 19 forms and tried 70 paths between them. r²SCAN then made 16 relaxations, screened the saddles that could matter by single points, and made 8 climbing-image elastic bands, from bent starts. No saddle's vibrations were calculated. The search allows one vacancy, within 5.2 Å of the guest, and at most one host atom on a wrong site, so it leaves out clusters of vacancies. This is diffusion through the perfect lattice, while in a real film grain boundaries are often much faster.", "definitions": "The migration barrier is the highest saddle of the lowest path found on which the guest can travel without end, over the defect's lowest form. The pair has to travel as a whole, so the vacancy must also get round the guest, or leave it and come back. A binding energy is positive where the two attract. The activation energies are the highest saddle over the lone guest on its site, with and without the cost of making the vacancy, and hold at low temperature while few guests are paired. But where a vacancy costs less than the binding energy, most guests on these sites are paired in equilibrium, so the one with equilibrium vacancies counts from the pair, and equals the migration barrier. Clusters aren't allowed for. A guest that prefers another sort of site has to pay that difference too. A removed host atom goes to a reservoir at either of two limits. Each is where the host meets that pure element (face-centred cubic Ni; face-centred cubic Al) or, if that comes first, where the other element's vacancies cost nothing. Each method has its own limits, which are named as in r²SCAN. These are outer bounds, which ignore antisites, the host's other compounds and any that the guest would form. A relaxation volume is by how much the defect would swell the crystal at a fixed shape (which the bulk modulus also assumes), and directions are on the conventional cell's three axes.", "known_errors": "Against measurements, the main method's activation energies with equilibrium vacancies, taken at a pure element's chemical potential or midway between the two and not at these records' narrower limits, were 51% off on average (2.25 eV, and at worst 101% too high, for Mo in MoSi₂) for 10 cases in TiC, ZrC, NbC, NiAl, MoSi₂, TiSi₂, CoSi₂ and TiN, and 9 were too high. That misses our mark for the values. The other functionals erred alike. The cell's size and the search's limits explain a part. The rest, which wasn't tested, is probably that real samples are off stoichiometry, and diffuse by clusters of defects or along boundaries. So diffusion in a real film may be many decades faster. The barrier wasn't checked apart from the other terms. In tests, a final mesh 1.6 times as dense moved 9 barriers by 0.01 eV on average (0.4% of their size, and 0.03 eV at most), and 21 vacancies' formation energies by 0.03 eV on average (1.4% of their size, and 0.13 eV at most). Cells of twice the size moved 14 barriers by 0.09 eV on average (3.0% of their size, and 0.39 eV at most), and 12 vacancies' formation energies by 0.07 eV on average (2.3% of their size, and 0.29 eV at most). VASP in our DFT code's place moved 7 barriers by 0.01 eV on average (0.3% of their size, and 0.02 eV at most), and 4 vacancies' formation energies by 0.01 eV on average (0.3% of their size, and 0.02 eV at most). The search can miss a lower path or form. Of 53 routes that a test searched again, twice as hard and with other potentials, 4 ended with a saddle or a resting form over 0.1 eV lower, and 2 with one that much higher, by up to 23% of the barrier. Binding energies are less sure in proportion. The denser mesh moved 7 of them by 0.03 eV on average (9% of their size, and 0.06 eV at most), and the larger cells moved 10 by 0.04 eV (10%, and 0.14 eV at most).", "doubts": ["Some of these results are doubtful; see the notes after them."], "host": {"name": "Ni₂Al₃", "structure": "Ni₂Al₃ type", "space_group": "P-3m1 (164)", "r²SCAN lattice constants, Å": [4.005, 4.005, 4.869], "r²SCAN bulk modulus, GPa": 145, "supercell": "90 sites, at least 11.96 Å from their images", "formation energy, eV per atom": {"r²SCAN": -0.64, "PBEsol": -0.62, "RPBE": -0.6, "optB86b-vdW": -0.62}, "r²SCAN mean Bader charges, e": {"Ni": -2.75, "Al": 1.83}, "r²SCAN chemical potentials, in eV from the pure elements'": {"Ni-rich": {"Ni": 0.0, "Al": -1.06}, "Al-rich": {"Ni": -1.6, "Al": 0.0}}}, "values": {"migration barrier, eV": {"r²SCAN": 1.02, "PBEsol": 1.0, "RPBE": 0.89, "optB86b-vdW": 0.89}, "vacancy's formation energy, eV": {"against pure Al": {"r²SCAN": 3.22, "PBEsol": 3.15, "RPBE": 2.77, "optB86b-vdW": 2.96}, "Ni-rich": {"r²SCAN": 2.15, "PBEsol": 2.12, "RPBE": 1.78, "optB86b-vdW": 1.93}, "Al-rich": {"r²SCAN": 3.22, "PBEsol": 3.15, "RPBE": 2.77, "optB86b-vdW": 2.96}}, "activation energy with equilibrium vacancies, eV": {"Ni-rich": {"r²SCAN": 2.91, "PBEsol": 2.69, "RPBE": 2.43, "optB86b-vdW": 2.51}, "Al-rich": {"r²SCAN": 3.97, "PBEsol": 3.72, "RPBE": 3.42, "optB86b-vdW": 3.54}}, "binding energy of the lowest pair, eV": {"r²SCAN": 0.26, "PBEsol": 0.43, "RPBE": 0.25, "optB86b-vdW": 0.31}, "activation energy at a fixed concentration of vacancies, eV": {"r²SCAN": 0.76, "PBEsol": 0.57, "RPBE": 0.65, "optB86b-vdW": 0.58}, "the path's highest hop that moves the guest": {"in which": "the guest moves 1.93 Å", "its top over the lowest pair, eV": {"r²SCAN": 0.26, "PBEsol": 0.34, "RPBE": 0.26, "optB86b-vdW": 0.28}}, "directions": "That barrier is for travel within the (0 0 1) plane or any equivalent. A vacancy that goes further than 5.2 Å from the guest wasn't tried, and might open more directions at that barrier.", "migration barrier in all three dimensions (an upper bound), eV": {"r²SCAN": 1.34, "PBEsol": 1.38, "RPBE": 1.19, "optB86b-vdW": 1.23}, "agreement": "r²SCAN, PBEsol, RPBE and optB86b-vdW put the migration barrier from 0.89 to 1.02 eV, a spread of 13% of r²SCAN's value."}, "rates": {"about": "Each is log₁₀ of a rate in s⁻¹, as ν exp(−E/kT) with that functional's energy. ν is 4.6 THz, the frequency in a sine-shaped well of the limiting hop's r²SCAN height, length and mass. That leaves out the entropy and the number of equivalent hops, which can add two or more decades, and an error of 0.1 eV is 0.75 decades at 400 °C.", "one pair's passages over the highest saddle": {"100 °C": {"r²SCAN": -1.1, "PBEsol": -0.9, "RPBE": 0.6, "optB86b-vdW": 0.7}, "400 °C": {"r²SCAN": 5.0, "PBEsol": 5.2, "RPBE": 6.0, "optB86b-vdW": 6.0}, "800 °C": {"r²SCAN": 7.9, "PBEsol": 8.0, "RPBE": 8.5, "optB86b-vdW": 8.5}}}, "the lowest form, in r²SCAN": {"form": "The guest is on a site of Al, 0.28 Å from its centre. Empty or shared site: Ni (2.2 Å from the guest). An atom of Ni (2.6 Å from the guest) stands on a site of Al.", "guest's nearest atoms' distances, Å": {"Ni": [2.54, 2.6, 2.66, 2.7, 2.7], "Al": [2.89, 2.89, 2.96, 2.96, 3.11]}, "guest's Bader charge, e": 1.54, "guest's Bader volume, Å³": 6.6, "guest's moment, μB": 0.0, "relaxation volume, Å³": -3.0, "atoms around the guest (x y z from it, Å)": "Ni -1.89 1.09 -1.30; Ni -1.98 1.14 1.25; Ni 0.15 -0.09 -2.65; Ni 0.14 -2.42 -1.20; Ni 2.17 1.09 -1.20; Al 2.34 1.17 1.21; Al 0.15 -2.61 1.21; Al 0.15 2.22 -1.94; Al -1.85 -1.24 -1.95; Al 2.13 -1.23 -1.90; Al -1.76 -1.12 2.76; Al 0.09 2.08 2.76"}, "the highest saddle, in r²SCAN": {"on a hop in which": "an atom of Al moves 2.41 Å", "that atom's nearest atoms' distances, Å": {"Ni": [2.24, 2.24]}, "guest's nearest atoms' distances, Å": {"Ni": [2.49, 2.52, 2.56, 2.59, 2.6], "Al": [2.75, 2.76, 2.77, 2.89, 2.9, 2.91]}, "guest's Bader charge, e": 1.57, "guest's Bader volume, Å³": 5.5, "guest's moment, μB": 0.0, "relaxation volume, Å³": 2.0, "atoms around the guest (x y z from it, Å)": "Ni 0.01 -0.02 2.49; Ni 0.01 -0.02 -2.52; Ni -2.01 1.17 -1.08; Ni 2.06 1.16 -1.06; Ni 0.00 -2.37 -1.07; Al 2.05 1.15 1.42; Al 0.00 -2.37 1.41; Al -2.13 1.12 1.38; Al -2.00 -1.16 -1.73; Al 0.01 2.29 -1.78; Al 2.01 -1.17 -1.76"}, "path": {"about": "Energies here are r²SCAN's with the quicker settings, over form A, which is the lowest with the final ones. These hops can be repeated without end, and each round advances the guest by 2.0 Å along [0 1 0] on average.", "forms": {"A": {"energy, eV": 0.0, "form": "The guest is on a site of Al, 0.28 Å from its centre. Empty or shared site: Ni (2.2 Å from the guest). An atom of Ni (2.6 Å from the guest) stands on a site of Al."}, "B": {"energy, eV": 0.09, "form": "The guest is on a site of Al, 0.4 Å from its centre. Empty site: Al (2.3 Å from the guest)."}, "C": {"energy, eV": 0.44, "form": "The guest is on a site of Al, 0.05 Å from its centre. Empty site: Al (4.0 Å from the guest)."}, "D": {"energy, eV": 0.39, "form": "The guest is on a site of Al, 0.04 Å from its centre. Empty site: Al (4.8 Å from the guest)."}}, "hops": [{"from": "B", "to": "C", "in which": "an atom of Al moves 2.39 Å", "top, eV": 0.9}, {"from": "C", "to": "D", "in which": "an atom of Al moves 2.41 Å", "top, eV": 1.08}, {"from": "D", "to": "C", "in which": "an atom of Al moves 2.41 Å", "top, eV": 1.08}, {"from": "C", "to": "B", "in which": "an atom of Al moves 2.39 Å", "top, eV": 0.9}, {"from": "B", "to": "B", "in which": "the guest moves 1.93 Å", "top, eV": 0.32}]}, "notes_on_the_results": {"doubts": ["A host atom's hop limits the path, and atoms can take wrong sites well under its top. Cycles with two host atoms on wrong sites weren't tried, so the barrier is an upper bound.", "The host's atoms are arranged otherwise in the lowest pair than round the lone vacancy. The other methods take r²SCAN's choice for each, which may itself make their binding energies differ."]}, "run_times": ["r²SCAN relaxation of the perfect supercell, in our DFT code (90 atoms): 26 s on 16 vCPUs (AMD EPYC).", "r²SCAN single points at the full cutoff, on the fine mesh with a search for lower electronic states, and on the coarse mesh, in our DFT code, 10 runs (89 to 90 atoms): 25 to 34 s each on one H100.", "single points in PBEsol, RPBE, optB86b-vdW, in our DFT code, 4 runs (89 to 90 atoms): 9 to 46 s each on one H100.", "relaxations of a reference crystal or molecule in each functional, in our DFT code, 8 runs (1 to 5 atoms): 6 to 34 s each on 8 vCPUs (AMD EPYC, Intel Xeon).", "a search for forms and paths with the learned potential PET-MAD-S 1.6, which only proposes structures (89 atoms): 641 s on 8 vCPUs (AMD EPYC).", "a stretch of the search for the lowest path, which is many r²SCAN relaxations and elastic bands, in our DFT code (89 atoms): 80 s on one H100.", "a search for single sites' forms with the learned potential PET-MAD-S 1.6, which only proposes structures, 2 runs (89 to 90 atoms): 131 to 449 s each on 4 vCPUs (AMD EPYC).", "r²SCAN relaxations of one site, in our DFT code, 2 runs (89 to 90 atoms): 81 to 208 s each on 8 vCPUs (AMD EPYC, AMD EPYC 9755)."]}